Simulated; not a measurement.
{"formula": "BaCaMgP2", "space_group": "Cmc2_1", "property": "effective masses", "method": {"name": "r²SCAN+rVV10 without spin–orbit coupling or phonons, as the bare bands' conductivity masses, averaged over each edge's carriers at 300 K", "program": "The DFT code and BoltzTraP2 26.3.1", "known_error": "In our tests against HSE06 with spin–orbit coupling, r²SCAN's mean masses were 8% off for the electrons of 12 semiconductors and 13% off for the holes of nine, which were mostly too light."}, "notes": ["A carrier's mass is the harmonic mean over directions.", "The distance to the next band is the least at one k-point, among the states within 0.1 eV of the edge.", "Coordinates of k are in the reciprocal axes of the conventional cell."], "caution": "The crystal's structure or ground state is in some doubt; see the notes after the results.", "values": {"electron_mass_mₑ": 0.39, "electron_masses_by_direction_mₑ": {"along a": 0.19, "along c": 0.73, "along b": 0.97}, "electron_density_of_states_mass_mₑ": 0.49, "effective_density_of_conduction_states_at_300_K_per_cm3": 8.6e+18, "conduction_bottom_at": "zone-boundary point k = (0, 1, 0)", "distance_to_the_next_conduction_band_eV": 1.29, "hole_mass_mₑ": 0.55, "hole_masses_by_direction_mₑ": {"along c": 0.26, "along b": 1.3, "along a": 1.3}, "hole_density_of_states_mass_mₑ": 0.7, "effective_density_of_valence_states_at_300_K_per_cm3": 1.5e+19, "valence_top_at": "Γ", "distance_to_the_next_valence_band_eV": 0.21}, "structure": {"cell": {"a": 4.34, "b": 17.305, "c": 6.976}, "sites": [["Ba", "4a", 0, 0.1988, 0], ["Ca", "4a", 0, 0.0271, 0.2953], ["Mg", "4a", 0, 0.4078, 0.131], ["P", "4a", 0, 0.1617, 0.5381], ["P", "4a", 0, 0.4469, 0.5028]], "relaxed_in": "r²SCAN+rVV10", "starting_structure": "a calculated one from the Open Quantum Materials Database"}, "ground_state": {"method": "r²SCAN+rVV10", "program": "dft", "energy_above_hull_meV_per_atom": 0, "magnetic_order": "none"}, "notes_on_the_results": {"notes": ["The remaining notes are on the crystal's structure and ground state.", "At its size, the gap in r²SCAN+rVV10 is typically 20 to 40% too narrow, by our tests, and can be under half the real one."]}, "run_times": {"this_property": ["r²SCAN+rVV10 single point with band energies (10 atoms, 40 k-points, bands at 42 k-points): 16 s on 4 vCPUs (AMD EPYC).", "r²SCAN+rVV10 single point with band energies, 5 runs (10 atoms, 40 k-points): from 12 s (bands at 140 k-points) to 18 s (bands at 320 k-points) on 16 vCPUs, summing to 71 s.", "BoltzTraP2, band interpolation and Boltzmann transport (10 atoms, 4 bands, 650 irreducible k-points): 18 s on 4 vCPUs (Intel Xeon).", "Together these used 21 vCPU-minutes."]}}